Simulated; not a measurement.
{"formula": "Sr2LaPtO6", "space_group": "Fm-3m", "property": "optical response and colour of a metal", "method": {"name": "r²SCAN", "program": "dft", "known_error": "In our tests on 21 metals, its reflectance near 633 nm missed the measured one by 4 percentage points in the median, but by 19 to 28 in copper, TiN and AuAl₂, and in an earlier test by 38 in VN."}, "notes": ["The spectrum is that of independent particles, without local fields or spin–orbit coupling. The free electrons' damping isn't calculated, but taken as 0.1 eV. The transitions between bands are smeared by 0.1 eV, and their lifetimes, which would smooth peaks and dips, are left out.", "A reflectance is a flat surface's at normal incidence, and the colour is that of its mirror reflection in daylight. They and ε are means over polarisations. The film is free-standing and has that mean ε, and the sunlight is AM1.5G. The sphere is far smaller than the wavelength, and a value for a range is a mean over photon energy.", "These are the figures of the magnetic order that is given, and can change much with that order. The plasma energy and colour can be far off if the moments are false. r²SCAN misplaces the f levels of La, so the transitions from or to them are unreliable.", "The lowest plasmon is taken as the first energy at which ε₁ rises through zero with an ε₂ under 2, or under 5 if that zero is sharp. The strongest peak of energy loss can lie far higher.", "The remaining notes are on the crystal's structure and ground state.", "Without a U, r²SCAN can turn an insulating oxide or halide with moments into a metal.", "The magnetic orders were compared without spin–orbit coupling, which is strong on Pt, and can change which is lowest.", "r²SCAN can give a metal moments that are too large, or that the real one lacks, and can choose the wrong order."], "caution": "The crystal's structure or ground state is in some doubt; see the notes after the results.", "structure": {"cell": {"a": 8.486}, "sites": [["Sr", "8c", 0.25, 0.25, 0.25], ["La", "4a", 0, 0, 0], ["Pt", "4b", 0.5, 0.5, 0.5], ["O", "24e", 0.2699, 0, 0]], "relaxed_in": "r²SCAN", "starting_structure": "a calculated one from the Alexandria database"}, "values": {"unscreened_plasma_energy_of_free_electrons_eV": 1.83, "lowest_plasmon_eV": 0.89, "interband_onset_eV": null, "width_of_clear_window_above_plasmon_eV": 0.78, "reflectance_percent": {"450 nm": 13, "550 nm": 10, "633 nm": 11, "650 nm": 11}, "permittivity_at_633_nm": {"ε1": 3.4, "ε2": 1.3}, "interband_ε2": {"0.5 eV": 0.91, "0.75 eV": 0.2, "1 eV": 0.12, "1.25 eV": 0.3, "1.5 eV": 0.46, "2 eV": 1.1, "3 eV": 0.09, "5 eV": 7.0}, "colour_CIELAB": {"L*": 38, "a*": 2, "b*": -7, "C*": 7}, "sunlight_absorbed_by_an_opaque_piece_percent": 83, "daylight_through_a_10_nm_film_percent": 92, "absorption_of_a_small_sphere_in_water_um2_per_um3": {"400 to 700 nm": 2.3, "700 to 1350 nm": 2.1}, "mean_interband_ε2_from_800_to_2500_nm": 0.3}, "ground_state": {"method": "r²SCAN", "program": "dft", "energy_above_hull_meV_per_atom": 118, "magnetic_order": "ferromagnetic"}, "notes_on_the_results": {"notes": ["With the transitions between bands, the lowest plasmon lies at 0.89 eV, where the mean ε₁ rises through zero and ε₂, with the free electrons' part, is 0.59.", "Up to 8 eV, the mean ε₂ of the transitions between bands has local peaks of 1.5 at 1.8 eV, 0.39 at 3.3 eV, 7.9 at 5.2 eV and 7.5 at 7.2 eV. It is already over 1 at 0.3 eV, the lowest energy that is looked at, so no onset is given. But it falls under 1 higher up. Counting only energies below 5 eV, it stays there longest from 2.04 eV, and that stretch ends at 4.53 eV. It stays under 1 from the plasmon up to 1.67 eV, which is a clear window of 0.78 eV.", "Between 0.5 and 5 eV, a small sphere of it in water absorbs with its most prominent peak at 0.70 eV, where its cross-section for each volume is 61 μm² per μm³ and ε is −3.4 + 1.2i. The sphere's plasmon needs ε₁ near −3.5 and a small ε₂.", "The remaining notes are on the crystal's structure and ground state.", "The Pt ions lie on a symmetry axis and, by a rough count from the net moment, may have their d level partly filled. Uniform strains that split it led to no clearly lower state, but no run started from a Jahn–Teller distortion that alternates from ion to ion. So r²SCAN could have missed a gap that needs such a distortion, or an order of the orbitals or charges.", "Spin–orbit coupling takes the ground state's largest spin moment from 0.37 to 0.08 μB."]}, "run_times": {"this_property": ["r²SCAN single point with independent-particle optics (10 atoms, 8×8×8 k-mesh, 117 bands, k·p interpolation between the k-points, spin-polarised): 1.7 min on 4 vCPUs (Intel Xeon)."]}}